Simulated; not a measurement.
{"formula": "NaPb2AcSe4", "space_group": "I4/mmm", "property": "effective masses", "method": {"name": "r²SCAN+rVV10 without spin–orbit coupling or phonons, as the bare bands' conductivity masses, averaged over each edge's carriers at 300 K", "program": "The DFT code and BoltzTraP2 26.3.1", "known_error": "In our tests on two lead chalcogenides, of whose gaps spin–orbit coupling takes much, masses without it were about four times the measured ones or more."}, "notes": ["A carrier's mass is the harmonic mean over directions.", "The distance to the next band is the least at one k-point, among the states within 0.1 eV of the edge.", "Coordinates of k are in the reciprocal axes of the conventional cell.", "The remaining notes are on the crystal's structure and ground state.", "The ground state's two gaps alone don't show whether spin–orbit coupling has inverted the bands.", "Without spin–orbit coupling, the gap in r²SCAN+rVV10 of a compound of Pb, Bi or Po can be far wider than the real one, as it is in PbTe and Bi₂Te₃.", "With spin–orbit coupling a gap in r²SCAN+rVV10 is usually too narrow, unless the bands are inverted, so it needn't be nearer the real one than the gap without."], "caution": "Some of these results are doubtful; see the notes after them.", "values": {"electron_mass_mₑ": 0.18, "electron_masses_by_direction_mₑ": {"in the ab plane": 0.13, "along c": 0.78}, "electron_density_of_states_mass_mₑ": 0.36, "effective_density_of_conduction_states_at_300_K_per_cm3": 5.3e+18, "conduction_bottom_at": "zone-boundary point k = (0.5, 0.5, 0)", "distance_to_the_next_conduction_band_eV": 0.28, "hole_mass_mₑ": 0.18, "hole_masses_by_direction_mₑ": {"in the ab plane": 0.16, "along c": 0.25}, "hole_density_of_states_mass_mₑ": 0.28, "effective_density_of_valence_states_at_300_K_per_cm3": 3.7e+18, "valence_top_at": "zone-boundary point k = (0.5, 0.5, 0)", "distance_to_the_next_valence_band_eV": 0.11}, "structure": {"cell": {"a": 6.166, "c": 12.335}, "sites": [["Na", "2a", 0, 0, 0], ["Pb", "4d", 0, 0.5, 0.25], ["Ac", "2b", 0, 0, 0.5], ["Se", "4c", 0, 0.5, 0], ["Se", "4e", 0, 0, 0.2486]], "relaxed_in": "r²SCAN+rVV10", "starting_structure": "a calculated one from the Alexandria database"}, "ground_state": {"method": "r²SCAN+rVV10", "program": "dft", "energy_above_hull_meV_per_atom": 0, "magnetic_order": "none"}, "notes_on_the_results": {"notes": ["Spin–orbit coupling, which is left out, takes much of HSE06's gap, so the real masses may be far from these, and even several times lighter."]}, "run_times": {"this_property": ["r²SCAN+rVV10 single point with band energies (8 atoms, 36 k-points, bands at 30 k-points): 47 s on 4 vCPUs (Intel Xeon).", "r²SCAN+rVV10 single point with band energies, 5 runs (8 atoms, 36 k-points): from 13 s (bands at 251 k-points) to 53 s (bands at 320 k-points) on 16 vCPUs, summing to 2.6 min.", "BoltzTraP2, band interpolation and Boltzmann transport (8 atoms, 4 bands, 581 irreducible k-points): 11 s on 4 vCPUs (AMD EPYC).", "Together these used 46 vCPU-minutes."]}}